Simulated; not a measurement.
{"formula": "SrCO3", "space_group": "Pnma", "property": "point defect", "of": {"defect": "N on O's site", "site": ["O", "4c", 0.0963, 0.25, 0.5894]}, "method": {"name": "HSE06 supercell at one k-point, with the atoms held where r²SCAN left them after a search in PBEsol, and corrected for its size", "program": "VASP 6.6.1, with our DFT code for the band gap and the permittivities, and pydefect 0.10.1 for the correction"}, "notes": ["Only the nearest neighbours are listed, so longer bonds may be left out.", "The remaining notes are on the crystal's structure and ground state.", "The gap in r²SCAN is typically 20 to 30% too narrow, by our tests."], "caution": "Some of these results are doubtful; see the notes after them.", "structure": {"cell": {"a": 5.987, "b": 5.114, "c": 8.434}, "sites": [["Sr", "4c", 0.2434, 0.25, 0.0837], ["C", "4c", 0.087, 0.25, 0.7416], ["O", "4c", 0.0963, 0.25, 0.5894], ["O", "8d", 0.0876, 0.0321, 0.8183]], "relaxed_in": "r²SCAN", "starting_structure": "a measured one from the Crystallography Open Database"}, "values": {"host_band_gap_eV": 6.44, "stable_charges": [0, -1], "further_charges_may_be_stable": true, "transition_levels": [{"charges": "0/-1", "above_valence_band_eV": 3.06, "below_conduction_band_eV": 3.38}]}, "ground_state": {"method": "r²SCAN", "program": "our DFT code", "energy_above_hull_meV_per_atom": 0, "magnetic_order": "none"}, "notes_on_the_results": {"notes": ["Charges from +1 to −1 were calculated, in a supercell of 80 atoms whose images lie 10.3 Å apart. There, at one mean-value k-point, away from Γ, VASP relaxed ten defect structures with PBEsol, and then, with r²SCAN, the best at each charge that the defect held. A relaxation stops, often at its first step in the second functional, once it is predicted to gain under 4 meV more in the first or 8 meV in the second, and that gain is counted. One that runs out of steps may have up to 50 meV left. The size correction (after Kumagai and Oba) uses a static permittivity of 6.3 to 7.9 by axis. Of two sites it is on the one that is lowest at a charge of −1, by 0.00 eV in PBEsol. Its other charges were started only there, and on another site its levels may differ.", "VASP then ran HSE06 on three of the defect's structures and on the perfect cell, with the atoms held. Those are the states that were stable in r²SCAN or might become so, and the hybrid hasn't tested any other charge. The valence-band top is the perfect cell's highest level, moved by r²SCAN's step from its k-point to the true top, and the gap of 6.4 eV is HSE06's by our DFT code.", "The study in r²SCAN has these doubts. At a charge of +1, but for the move of the valence-band top to HSE06's, holes are bound hardly more deeply than in the perfect crystal, if at all, and may lie on the host. So that charge isn't counted. Whether a charge more positive than 0 is stable isn't known, since that turns on an energy that this method can't give. The hybrid ran only on its structures, so a level beside a charge of +1 isn't settled here either.", "As the Fermi level rises through the gap, the defect's charge goes from 0 to −1. (0/−1) lies 3.06 eV above the valence-band top and 3.38 eV below the conduction-band bottom. No positive state was found to be stable in the gap (though the crossing (+1/0) lies only 0.25 eV inside the valence band).", "Counting from the valence-band top, the study from r²SCAN's energies, in the same gap, has (+1/0) at 0.34 eV; (0/−1) at 3.10 eV. Not all of that study's levels are settled.", "At a charge of −1, it has 1 C at 1.29 Å, where O had 1 C at 1.29 Å. At a charge of 0, with one unpaired electron and 76% of the atoms' spin on one N, it has 1 C at 1.31 Å, where O had 1 C at 1.29 Å.", "At a charge of +1, HSE06 leaves a force of 1.3 eV/Å, net of any in the perfect cell, on an atom of a localised state that misses being stable by 0.25 eV, so that state might gain up to some tenths of an eV by relaxing.", "HSE06 often makes so wide a gap too narrow, by a few tenths of an eV or, in the widest, by over 2 eV, so levels may lie further from one edge or both than is given, and one just inside the true gap may be missed."], "on_the_method": {"known_error": "Only two deep acceptors' levels were checked, which were 0.06 and 0.13 eV deeper than measured."}}, "run_times": {"this_property": ["Our DFT code, r²SCAN single point (20 atoms, 36 k-points): 4 s on 4 vCPUs (AMD EPYC).", "Our DFT code, HSE06 single point with band energies (20 atoms, 24 k-points, bands at 1 k-point): 35 s on 16 vCPUs (Intel Xeon).", "Our DFT code, r²SCAN single point with band energies (20 atoms, 90 k-points, bands at 4 k-points): 10 s on 4 vCPUs (AMD EPYC).", "Our DFT code, r²SCAN DFPT Γ-point phonons, permittivity and Born charges with their ground state (20 atoms, 36 k-points, further k-points of its own for the field's response): 32 s on 16 vCPUs (AMD EPYC).", "pydefect, finite-size charge corrections, 11 runs: 2 to 3 s each on 4 vCPUs, summing to 25 s.", "Its runs, timed or not, include those on the perfect crystal, and the semilocal search for the defect's structures."]}}